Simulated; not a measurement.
{"formula": "BaCaPdZn", "space_group": "R3m", "property": "Bader charges", "method": {"name": "r²SCAN+rVV10, with Bader's analysis of the density", "program": "our DFT code", "known_error": "In our tests on over 100 crystals, our DFT code's and VASP's mean charges of an element differed by 0.01 e in the median, and by about 0.3 e at most, in perchlorates, where our DFT code's match a calculation with all the electrons."}, "notes": ["A Bader charge is not an oxidation state: in a salt it's usually smaller, and in an alloy it also counts how the atoms share the space.", "Our own script averages the atoms' charges, and gives any maximum of the density on a bond between two like atoms of a non-metal or metalloid to those atoms.", "Electrons between the atoms, as in an electride, count as an atom's unless the density has a maximum there."], "structure": {"cell": {"a": 4.408, "c": 23.095}, "sites": [["Ba", "3a", 0, 0, 0], ["Ca", "3a", 0, 0, 0.1725], ["Pd", "3a", 0, 0, 0.4298], ["Zn", "3a", 0, 0, 0.7638]], "relaxed_in": "r²SCAN+rVV10", "starting_structure": "a calculated one from the Alexandria database"}, "values": {"mean_charges_e": {"Ba": 0.94, "Ca": 0.91, "Pd": -1.47, "Zn": -0.38}, "mean_basin_volumes_Å3": {"Ba": 39.4, "Ca": 31.4, "Pd": 34.6, "Zn": 24.1}}, "ground_state": {"method": "r²SCAN+rVV10", "program": "our DFT code", "energy_above_hull_meV_per_atom": 53, "magnetic_order": "none"}, "run_times": {"this_property": ["Our DFT code, r²SCAN+rVV10 single point with Bader charges (4 atoms, 1,728 k-points): 33 s on 4 vCPUs (AMD EPYC)."]}}